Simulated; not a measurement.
{"formula": "Al2O3", "space_group": "R-3c", "property": "the electronic permittivity and Born charges in a chosen functional, on the same structure", "method": {"name": "the electrons' response, starting from the crystal as relaxed in r²SCAN", "program": "our DFT code", "settings": {"functional": "pbesol"}, "run_in": "PBEsol", "as_run": ["Our DFT code calculated the response to a field by perturbation theory in PBEsol, on the structure from r²SCAN."], "by_quantity": ["birefringence: PBEsol, on the structure from r²SCAN, of the electrons alone, at long wavelengths; in size", "electronic permittivity: PBEsol, on the structure from r²SCAN", "refractive index: PBEsol, on the structure from r²SCAN, of the electrons alone, at long wavelengths"], "in_general": "Perturbation theory in the chosen functional, with no U, gives the electrons' response to a uniform field, with local fields and exchange and correlation. The structure and magnetic order stay the ground state's, so a difference between functionals is the electrons' alone. Against about 20 crystals' measurements, the mean permittivity in PBEsol was typically 10% high, in r²SCAN 4% high and in HSE06 2% off, more at narrow gaps. Our DFT code, or in a repeat VASP, gives the permittivity and the Born charges, and our own scripts impose the crystal's symmetry and the charges' sum rule, and take square roots for the indices."}, "notes": ["Our DFT code calculated the response to a field by perturbation theory in PBEsol, on the structure from r²SCAN."], "structure": {"cell": {"a": 4.759, "c": 12.995}, "sites": [["Al", "12c", 0, 0, 0.1481], ["O", "18e", 0.3064, 0, 0.25]], "relaxed_in": "r²SCAN", "starting_structure": "a measured one from the Crystallography Open Database"}, "values": {"electronic_permittivity_in_PBEsol": 3.27, "refractive_index_in_PBEsol": 1.809, "birefringence_in_PBEsol": 0.009}, "notes_on_the_results": {"notes": ["Electronic permittivity ε∞, with the ions held: 3.28 in the plane of a and b and 3.25 along c, with a mean of 3.27. Well below the gap and above the vibrations, the mean gives a refractive index of 1.809, and the birefringence is 0.009, with the lower index for a field along c.", "Born charges in e, as means over directions: Al +2.96, O −1.98 (principal values −2.24, −2.08 and −1.60)."]}, "run_times": {"this_calculation": ["Our DFT code, PBEsol single point (10 atoms, 100 k-points): 1 s on 4 vCPUs (Intel Xeon).", "Our DFT code, PBEsol DFPT permittivity and Born charges with their ground state (10 atoms, 100 k-points, 144-point k-mesh for the field's response in a reduced basis): 65 s on 4 vCPUs (Intel Xeon).", "Together these used 4.4 vCPU-minutes."]}}